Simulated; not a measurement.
{"formula": "Ta4W3Mn", "space_group": "P4/mmm", "property": "plasma frequency and Fermi velocity", "method": {"name": "r²SCAN", "program": "The DFT code and BoltzTraP2 26.3.1", "known_error": "In our tests on 28 metals, its plasma frequencies missed the measured ones by 13% in the median and were mostly too high, most of all in the magnets Fe and FeSn, at 1.7 and 2.6 times the measured."}, "notes": ["BoltzTraP2 interpolated the bands from 363 irreducible k-points. The sums over the Fermi surface are at 300 K, without spin–orbit coupling. The plasma frequency is Drude's, unscreened. All electrons are taken to have one mean free path λ, which isn't calculated. Correlations that make electrons heavier are left out."], "structure": {"cell": {"a": 3.183, "c": 12.789}, "sites": [["Ta", "2g", 0, 0, 0.1282], ["Ta", "2g", 0, 0, 0.383], ["W", "1c", 0.5, 0.5, 0], ["W", "2h", 0.5, 0.5, 0.255], ["Mn", "1d", 0.5, 0.5, 0.5]], "relaxed_in": "r²SCAN", "starting_structure": "a calculated one from the Alexandria database"}, "values": {"plasma_frequency_eV": 6.19, "rms_fermi_velocity_1e5_m_per_s": 6.93, "resistivity_times_mean_free_path_1e-16_ohm_m2": 9.76, "lowest_plasma_frequency_eV": 4.94, "highest_plasma_frequency_eV": 6.73, "resistivity_times_mean_free_path_along_best_axis_1e-16_ohm_m2": 8.25, "resistivity_times_mean_free_path_along_worst_axis_1e-16_ohm_m2": 15.4}, "ground_state": {"method": "r²SCAN", "program": "dft", "energy_above_hull_meV_per_atom": 37, "magnetic_order": "none"}, "notes_on_the_results": {"notes": ["The plasma frequency is 6.73 eV in the ab plane and 4.94 along c, with a root mean square of 6.19. On their own k-mesh, these sums have 0.50 states per eV and atom at the Fermi level.", "The resistivity times λ is 8.25 × 10⁻¹⁶ Ω m² in the ab plane and 15.4 along c, with a harmonic mean of 9.76."]}, "run_times": {"this_property": ["r²SCAN single point with band energies, 2 runs (8 atoms, 324 k-points): 12 s (bands at 72 k-points) and 16 s (bands at 180 k-points) on 4 vCPUs (AMD EPYC).", "r²SCAN single point with band energies, 3 runs (8 atoms, 324 k-points): from 7 s (bands at 363 k-points) to 12 s (bands at 320 k-points) on 16 vCPUs (AMD EPYC), summing to 30 s.", "BoltzTraP2, band interpolation and Boltzmann transport, 3 runs (8 atoms, 9 bands): from 8 s (180 irreducible k-points) to 10 s (363 irreducible k-points) on 4 vCPUs (Intel Xeon), summing to 27 s.", "Together these used 12 vCPU-minutes."]}}